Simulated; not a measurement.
{"formula": "MnPt3Se8", "space_group": "R-3m", "property": "relaxed structure and formation energy", "method": {"name": "r²SCAN+rVV10", "program": "dft", "known_error": "On layered crystals in our tests, it missed measured formation enthalpies by 0.08 eV per atom and volumes by 1.9% on average. Its competing phases and elements may have used any of our builds. Put on one zero, their energies agreed within 0.13 meV per atom in nine of ten, but about one magnetic run in fifty ended in another state."}, "notes": ["A learned potential took the relaxation's first steps, and DFT finished it. No distortion of lower symmetry was looked for, except any that an order of spins or orbitals brings, so the crystal may be unstable against one.", "The values with spin–orbit coupling rest on a further run, with no atom moved and the spins started along c. All the others leave it out.", "The hull is built from a list of measured and predicted phases of these elements, in the same method. Most of those were relaxed by a learned potential and then loosely by DFT, which in a few left the potential's cell as it was.", "In our tests the cohesive energies of 22 transition metals missed by 0.4 eV per atom on average, and a compound carries its elements' errors in proportion.", "A label such as Se1 counts that element's sites, in the structure's order.", "The formation energy is relative to antiferromagnetic δ-Mn (lower in r²SCAN+rVV10 than its usual form), fcc Pt and trigonal Se.", "Our list of phases has no other structure of this formula, so none was compared.", "Its gap is called direct or indirect in the zone of the magnetic cell, which is twice as large as the crystal's primitive cell and folds its bands.", "r²SCAN+rVV10 can choose the wrong magnetic order, or give one to a crystal that really has none."], "caution": "Some of these results are doubtful; see the notes after them.", "structure": {"cell": {"a": 7.307, "c": 17.502}, "sites": [["Mn", "3a", 0, 0, 0], ["Pt", "9e", 0.5, 0, 0], ["Se", "6c", 0, 0, 0.2569], ["Se", "18h", 0.1659, 0.8341, 0.0774]], "relaxed_in": "r²SCAN+rVV10", "before_relaxation": {"source": "a calculated one from the Alexandria database", "space_group": "R-3m", "cell": {"a": 7.415, "c": 18.857}, "sites": [["Mn", "3a", 0, 0, 0], ["Pt", "9e", 0.5, 0, 0], ["Se", "6c", 0, 0, 0.2629], ["Se", "18h", 0.1651, 0.8349, 0.0712]]}}, "values": {"formation_energy_eV_per_atom": -0.475, "energy_above_hull_meV_per_atom": 28, "cohesive_energy_eV_per_atom": 4.1, "band_gap_eV": 0.1, "gap_is_direct": false, "least_direct_gap_eV": 0.22, "density_g_per_cm3": 7.83, "volume_Å3_per_atom": 22.48, "magnetic_order": "antiferromagnetic", "kind_of_order_is_decided_in_this_method": true, "net_moment_μB_per_formula_unit": 0.0, "formation_energy_with_spin_orbit_eV_per_atom": -0.469, "band_gap_with_spin_orbit_eV": 0.0, "dimensions_of_bonding": 2, "is_polar": false, "nearest_neighbours_Å": {"Mn–Se": 2.5, "Pt–Se": 2.5}, "neighbours": {"Mn": "6 Se at 2.50 Å [MnSe₆ octahedron, angles 87 to 93°]", "Pt": "6 Se (2 at 2.50 and 4 at 2.51 Å) [PtSe₆ octahedron, angles 86 to 94°]", "Se1": "3 Pt at 2.50 Å", "Se2": "1 Mn at 2.50 Å and 2 Pt at 2.51 Å"}, "shortest_distances_of_other_pairs_Å": {"Mn–Pt": 3.65, "Pt–Pt": 3.65}, "lowest_mixture_of_other_formulas": [{"formula": "PtSe2", "space_group": "P-3m1", "share_of_atoms": 0.75, "formation_energy_eV_per_atom": -0.443, "structure_is_from": "the Materials Project"}, {"formula": "MnSe2", "space_group": "P-3m1", "share_of_atoms": 0.25, "formation_energy_eV_per_atom": -0.685, "structure_is_by_analogy": true}], "energy_above_that_mixture_meV_per_atom": 28}, "notes_on_the_results": {"notes": ["Through its 6 Se, Mn shares edges with 6 Pt. Through its 6 Se, Pt shares edges with 2 Mn and 4 Pt.", "The strongest bonds, judged by their lengths, form layers, and the shortest contact between those is Se–Se at 3.77 Å.", "The MnSe₂ in the mixture lies 50 meV per atom below a measured form, which is in space group Pa-3 (COD 1010097).", "With spin–orbit coupling any gap is at most 0.04 eV.", "Calculated moments can open a gap as narrow as this crystal's in one that is really a metal, as r²SCAN's do in TaSe₂, though a real gap may also be wider."]}, "run_times": {"relaxation_and_ground_state": ["The learned potential PET-OMat, first guess at the structure, which DFT may not use (12 atoms): 13 s on 4 vCPUs (AMD EPYC).", "r²SCAN+rVV10 single point (12 atoms, 50 k-points, spin-polarised): 18 s on 4 vCPUs (AMD EPYC).", "r²SCAN+rVV10 single point, 11 runs (spin-polarised, light settings): from 11 s (12 atoms, 196 k-points) to 1.7 min (24 atoms, 108 k-points) on 16 vCPUs, summing to 5.9 min.", "r²SCAN+rVV10 relaxation, 5 runs (spin-polarised): from 18 s (12 atoms, 4×4×4 k-mesh, 7 steps) to 2.0 min (24 atoms, 216 k-points, 5 steps) on 16 vCPUs (AMD EPYC), summing to 3.6 min.", "r²SCAN+rVV10 single point with band energies, 3 runs (24 atoms, spin-polarised): from 34 s (24 k-points, bands at 14 k-points) to 1.8 min (216 k-points, bands at 92 k-points) on 16 vCPUs (AMD EPYC), summing to 4.2 min.", "r²SCAN+rVV10+SOC single point with band energies (24 atoms, 24 k-points, bands at 14 k-points): 11 min on 16 vCPUs (AMD EPYC).", "Together these used 6.6 vCPU-hours."]}}